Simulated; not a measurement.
{"material": "monolayer WSi₂N₄ on MoSi₂(110)", "family": "contacts to monolayer semiconductors", "design": {"channel": "WSi2N4", "contact": "MoSi2", "face": null}, "system": "monolayer WSi₂N₄ on MoSi₂(110)", "channel": "WSi₂N₄", "contact": "MoSi₂", "contact_structure": "C11b", "contact_face": "(110)", "method": "One unstrained sheet on a slab of the contact, relaxed in r²SCAN+rVV10 by our DFT code, with 0.1 eV of Gaussian smearing, from a structure that the learned potential PET-MAD had chosen and relaxed. The free sheet's HSE06 band edges, with spin–orbit shifts from r²SCAN in VASP, are placed by the electrostatic potential at the sheet's innermost atoms. The values are the cells' weighted mean.", "check_against_measurements": {"summary": "Against published spectra of 18 monolayers on clean conductors (such as those of Bruix et al.), hole barriers were 0.20 eV off (root mean square, and 0.64 at worst), and the change from one channel to another 0.13 eV off, while three monolayer transistors' electron barriers (Xing et al. and Liu et al.) were 0.16 to 0.63 eV under the calculated ones. The change from one contact to another is much less sure: in those spectra it was 0.23 eV off, no better than predicting no change (0.20), and in devices, mostly of thicker flakes that were calculated as one sheet, it was 0.34 eV off against 0.42, a gain that rests on one laboratory's series, with only 5 of 14 large calculated changes measured at half their size or more. One more measured contact gave no result, as its relaxation didn't settle. A later comparison, with one spectrum each of MoSSe, WSSe, PtTe₂, phosphorene, arsenene and PbI₂ (such as that of Sakano et al.), was worse: their hole barriers were 0.38 eV off (0.73 for phosphorene), and a change of channel 0.41 eV, against 0.73 for predicting none. Beyond those, only the dichalcogenides of Mo and W, PtSe₂, InSe and GaSe were compared. The other properties, the metallic compounds and most of the other contacts weren't.", "properties": {"electron barrier": {"bar": "missed, with an error of 0.23 eV in a change of contact in spectra, against 0.20 for predicting no change, though it met the bar in devices and, over all the spectra, for a change of channel", "least_change_taken_as_resolved": "0.45 eV"}, "hole barrier": {"bar": "missed, with an error of 0.23 eV in a change of contact in spectra, against 0.20 for predicting no change, though it met the bar in devices and, over all the spectra, for a change of channel", "least_change_taken_as_resolved": "0.45 eV"}}, "failed": {"a barrier's change between two contacts, against spectra": "an error in a change of 0.23 eV, against a bar of 0.40 and 0.20 for predicting no change, though it beat that against devices"}}, "limits": "This is an ideal, clean and static contact to an undoped sheet, unlike a metal that is evaporated straight onto one. The free sheet's edges are moved rigidly, which leaves out the contact's screening of the gap and the mixing of their states. Barriers read from transistors can be far lower. Only pure Fe, Co and Ni have spin, and no charge density wave is looked for, though a contact's free top layer can relax into one. The sheet can shift one thin slab's work function by up to about 0.3 eV.", "definitions": "The electron barrier is the sheet's conduction edge less the Fermi level, and the hole barrier the Fermi level less its valence edge. The spacing is between the two facing planes of atoms. The work of separation parts the two without letting either relax.", "free_sheet": {"structure": "MoSi₂N₄ type (α₁)", "lattice_A": [2.892, 2.892], "ionisation_energy_eV": 5.548, "electron_affinity_eV": 2.854}, "values": {"electron_barrier_eV": 0.813, "hole_barrier_eV": 1.882, "work_function_of_slab_underside_eV": 4.161, "vacuum_level_change_on_adding_sheet_eV": -0.491, "rigid_work_of_separation_J_per_m2": 0.397, "spacing_between_outer_planes_A": 3.48}, "cells": [{"contact_thickness": "4 planes", "contact_strains": [-0.0204, -0.0228], "area_A2": 50.7, "weight": 0.5, "values": {"electron_barrier_eV": 0.812, "hole_barrier_eV": 1.883, "work_function_of_slab_underside_eV": 4.162, "vacuum_level_change_on_adding_sheet_eV": -0.49, "rigid_work_of_separation_J_per_m2": 0.394, "spacing_between_outer_planes_A": 3.473}, "largest_force_eV_per_A": 0.016, "structure_from_learned_potential": {"cell_A": [[-1.446, 7.513, 0.0], [-5.784, -5.009, 0.0], [0.0, 0.0, 30.94]], "symbols": ["W", "N", "Si", "N", "N", "Si", "N", "W", "N", "Si", "N", "N", "Si", "N", "W", "N", "Si", "N", "N", "Si", "N", "W", "N", "Si", "N", "N", "Si", "N", "W", "N", "Si", "N", "N", "Si", "N", "W", "N", "Si", "N", "N", "Si", "N", "W", "N", "Si", "N", "N", "Si", "N", "Mo", "Mo", "Mo", "Si", "Si", "Si", "Si", "Si", "Si", "Mo", "Mo", "Mo", "Si", "Si", "Si", "Si", "Si", "Si", "Mo", "Mo", "Mo", "Si", "Si", "Si", "Si", "Si", "Si", "Mo", "Mo", "Mo", "Si", "Si", "Si", "Si", "Si", "Si"], "positions_A": [[-9.588, -1.586, 20.437], [-9.586, 0.084, 21.706], [-9.587, 0.082, 23.432], [-8.14, -0.752, 23.94], [-9.582, 0.079, 19.165], [-9.587, 0.081, 17.445], [-8.146, -0.762, 16.915], [-11.031, 0.919, 20.438], [-11.033, 2.589, 21.706], [-11.033, 2.586, 23.433], [-9.587, 1.752, 23.94], [-11.037, 2.587, 19.166], [-11.028, 2.591, 17.448], [-9.584, 1.752, 16.961], [-8.139, 0.918, 20.434], [-8.142, 2.588, 21.706], [-8.142, 2.586, 23.433], [-6.695, 1.751, 23.94], [-8.136, 2.587, 19.169], [-8.143, 2.592, 17.452], [-6.703, 1.764, 16.911], [-9.587, 3.424, 20.437], [-9.588, 5.093, 21.706], [-9.587, 5.09, 23.433], [-8.141, 4.256, 23.94], [-9.588, 5.097, 19.168], [-9.586, 5.09, 17.45], [-8.137, 4.261, 16.966], [-5.251, 0.918, 20.434], [-5.251, 2.588, 21.706], [-5.25, 2.586, 23.433], [-3.803, 1.752, 23.94], [-5.257, 2.586, 19.165], [-5.252, 2.59, 17.446], [-3.804, 1.756, 16.957], [-6.695, 3.425, 20.438], [-6.696, 5.095, 21.706], [-6.696, 5.091, 23.433], [-5.249, 4.256, 23.94], [-6.692, 5.102, 19.168], [-6.69, 5.094, 17.45], [-5.25, 4.257, 16.954], [-8.141, 5.93, 20.434], [-8.142, 7.597, 21.703], [-8.142, 7.595, 23.431], [-6.695, 6.761, 23.94], [-8.139, 7.598, 19.145], [-8.14, 7.596, 17.419], [-6.68, 6.761, 16.909], [0.011, -0.014, 13.757], [-2.882, 3.351, 13.743], [-4.357, -0.837, 13.753], [-5.276, 4.195, 13.86], [-6.736, 0.013, 13.774], [-2.389, 0.853, 13.824], [-3.402, 5.843, 13.812], [-4.819, 1.656, 13.802], [-0.501, 2.482, 13.803], [-5.784, 0.835, 11.542], [-1.446, 1.67, 11.542], [-2.892, -2.504, 11.542], [-3.845, 2.514, 11.558], [-5.291, -1.66, 11.558], [-0.953, -0.825, 11.558], [-1.939, 4.164, 11.558], [-3.385, -0.01, 11.558], [-4.831, -4.184, 11.558], [-4.338, -0.835, 9.287], [0.0, 0.0, 9.287], [-2.892, 3.339, 9.287], [-2.399, 0.844, 9.259], [-5.291, 4.184, 9.259], [-6.737, 0.01, 9.259], [-0.493, 2.495, 9.259], [-3.385, 5.834, 9.259], [-4.831, 1.66, 9.259], [-2.892, -2.504, 7.08], [-5.784, 0.835, 7.08], [-1.446, 1.67, 7.08], [-0.953, -0.825, 7.0], [-3.845, 2.514, 7.0], [-5.291, -1.66, 7.0], [-4.831, -4.184, 7.0], [-1.939, 4.164, 7.0], [-3.385, -0.01, 7.0]]}, "structure_after_dft": {"cell_A": [[-1.446, 7.513, 0.0], [-5.784, -5.009, 0.0], [0.0, 0.0, 30.94]], "symbols": ["W", "N", "Si", "N", "N", "Si", "N", "W", "N", "Si", "N", "N", "Si", "N", "W", "N", "Si", "N", "N", "Si", "N", "W", "N", "Si", "N", "N", "Si", "N", "W", "N", "Si", "N", "N", "Si", "N", "W", "N", "Si", "N", "N", "Si", "N", "W", "N", "Si", "N", "N", "Si", "N", "Mo", "Mo", "Mo", "Si", "Si", "Si", "Si", "Si", "Si", "Mo", "Mo", "Mo", "Si", "Si", "Si", "Si", "Si", "Si", "Mo", "Mo", "Mo", "Si", "Si", "Si", "Si", "Si", "Si", "Mo", "Mo", "Mo", "Si", "Si", "Si", "Si", "Si", "Si"], "positions_A": [[-9.6, -1.599, 20.553], [-9.599, 0.07, 21.804], [-9.599, 0.071, 23.538], [-8.153, -0.764, 24.032], [-9.598, 0.069, 19.3], [-9.6, 0.07, 17.565], [-8.154, -0.768, 17.066], [-11.044, 0.906, 20.553], [-11.046, 2.575, 21.804], [-11.045, 2.575, 23.538], [-9.6, 1.74, 24.032], [-11.046, 2.575, 19.302], [-11.044, 2.576, 17.569], [-9.599, 1.741, 17.083], [-8.153, 0.905, 20.552], [-8.154, 2.575, 21.804], [-8.153, 2.575, 23.538], [-6.708, 1.74, 24.032], [-8.153, 2.575, 19.305], [-8.155, 2.577, 17.573], [-6.711, 1.745, 17.07], [-9.6, 3.41, 20.554], [-9.6, 5.08, 21.804], [-9.599, 5.08, 23.538], [-8.153, 4.245, 24.032], [-9.6, 5.081, 19.303], [-9.599, 5.078, 17.57], [-8.151, 4.246, 17.093], [-5.262, 0.905, 20.552], [-5.262, 2.574, 21.804], [-5.262, 2.575, 23.538], [-3.816, 1.74, 24.032], [-5.264, 2.574, 19.302], [-5.263, 2.576, 17.569], [-3.816, 1.742, 17.082], [-6.708, 3.41, 20.554], [-6.707, 5.08, 21.804], [-6.707, 5.08, 23.538], [-5.261, 4.245, 24.032], [-6.706, 5.082, 19.305], [-6.706, 5.079, 17.573], [-5.263, 4.243, 17.086], [-8.153, 5.915, 20.552], [-8.153, 7.584, 21.803], [-8.153, 7.584, 23.538], [-6.708, 6.75, 24.032], [-8.153, 7.584, 19.294], [-8.153, 7.584, 17.557], [-6.702, 6.748, 17.067], [0.005, -0.006, 13.572], [-2.889, 3.345, 13.564], [-4.346, -0.835, 13.57], [-5.284, 4.187, 13.631], [-6.736, 0.011, 13.606], [-2.393, 0.851, 13.632], [-3.396, 5.837, 13.624], [-4.828, 1.655, 13.622], [-0.497, 2.486, 13.622], [-5.784, 0.835, 11.354], [-1.446, 1.67, 11.354], [-2.892, -2.504, 11.354], [-3.845, 2.514, 11.382], [-5.291, -1.66, 11.382], [-0.953, -0.825, 11.382], [-1.939, 4.164, 11.382], [-3.385, -0.01, 11.382], [-4.831, -4.184, 11.382], [-4.338, -0.835, 9.107], [0.0, 0.0, 9.107], [-2.892, 3.339, 9.107], [-2.399, 0.844, 9.072], [-5.291, 4.184, 9.072], [-6.737, 0.01, 9.072], [-0.493, 2.495, 9.072], [-3.385, 5.834, 9.072], [-4.831, 1.66, 9.072], [-2.892, -2.504, 6.894], [-5.784, 0.835, 6.894], [-1.446, 1.67, 6.894], [-0.953, -0.825, 6.825], [-3.845, 2.514, 6.825], [-5.291, -1.66, 6.825], [-4.831, -4.184, 6.825], [-1.939, 4.164, 6.825], [-3.385, -0.01, 6.825]]}}, {"contact_thickness": "5 planes", "contact_strains": [-0.0204, -0.0228], "area_A2": 50.7, "weight": 0.5, "values": {"electron_barrier_eV": 0.814, "hole_barrier_eV": 1.881, "work_function_of_slab_underside_eV": 4.161, "vacuum_level_change_on_adding_sheet_eV": -0.492, "rigid_work_of_separation_J_per_m2": 0.4, "spacing_between_outer_planes_A": 3.487}, "largest_force_eV_per_A": 0.011, "structure_from_learned_potential": {"cell_A": [[-1.446, 7.513, 0.0], [-5.784, -5.009, 0.0], [0.0, 0.0, 33.264]], "symbols": ["W", "N", "Si", "N", "N", "Si", "N", "W", "N", "Si", "N", "N", "Si", "N", "W", "N", "Si", "N", "N", "Si", "N", "W", "N", "Si", "N", "N", "Si", "N", "W", "N", "Si", "N", "N", "Si", "N", "W", "N", "Si", "N", "N", "Si", "N", "W", "N", "Si", "N", "N", "Si", "N", "Mo", "Mo", "Mo", "Si", "Si", "Si", "Si", "Si", "Si", "Mo", "Mo", "Mo", "Si", "Si", "Si", "Si", "Si", "Si", "Mo", "Mo", "Mo", "Si", "Si", "Si", "Si", "Si", "Si", "Mo", "Mo", "Mo", "Si", "Si", "Si", "Si", "Si", "Si", "Mo", "Mo", "Mo", "Si", "Si", "Si", "Si", "Si", "Si"], "positions_A": [[-9.477, -1.597, 22.762], [-9.474, 0.073, 24.03], [-9.476, 0.072, 25.757], [-8.029, -0.762, 26.264], [-9.471, 0.069, 21.49], [-9.476, 0.07, 19.769], [-8.036, -0.77, 19.242], [-10.92, 0.909, 22.761], [-10.922, 2.578, 24.03], [-10.922, 2.576, 25.757], [-9.476, 1.742, 26.264], [-10.926, 2.576, 21.488], [-10.918, 2.579, 19.768], [-9.474, 1.741, 19.281], [-8.028, 0.907, 22.758], [-8.031, 2.578, 24.03], [-8.03, 2.576, 25.757], [-6.584, 1.742, 26.264], [-8.026, 2.577, 21.492], [-8.032, 2.581, 19.775], [-6.592, 1.752, 19.242], [-9.476, 3.413, 22.76], [-9.476, 5.082, 24.03], [-9.476, 5.08, 25.757], [-8.03, 4.246, 26.264], [-9.478, 5.086, 21.491], [-9.476, 5.08, 19.772], [-8.027, 4.25, 19.285], [-5.139, 0.908, 22.758], [-5.14, 2.577, 24.03], [-5.139, 2.576, 25.757], [-3.692, 1.742, 26.264], [-5.145, 2.576, 21.491], [-5.141, 2.578, 19.772], [-3.694, 1.746, 19.278], [-6.584, 3.415, 22.762], [-6.585, 5.084, 24.03], [-6.584, 5.081, 25.757], [-5.138, 4.246, 26.264], [-6.582, 5.091, 21.49], [-6.581, 5.083, 19.771], [-5.139, 4.245, 19.277], [-8.03, 5.919, 22.758], [-8.03, 7.587, 24.027], [-8.03, 7.585, 25.755], [-6.584, 6.751, 26.264], [-8.027, 7.586, 21.471], [-8.03, 7.586, 19.745], [-6.572, 6.75, 19.229], [0.013, -0.011, 16.031], [-2.882, 3.346, 16.023], [-4.354, -0.838, 16.039], [-5.271, 4.194, 16.152], [-6.733, 0.015, 16.074], [-2.385, 0.852, 16.121], [-3.398, 5.84, 16.113], [-4.819, 1.655, 16.096], [-0.5, 2.483, 16.1], [-5.784, 0.835, 13.819], [-1.446, 1.67, 13.819], [-2.892, -2.504, 13.819], [-3.845, 2.514, 13.846], [-5.291, -1.66, 13.846], [-0.953, -0.825, 13.846], [-1.939, 4.164, 13.846], [-3.385, -0.01, 13.846], [-4.831, -4.184, 13.846], [-4.338, -0.835, 11.564], [0.0, 0.0, 11.564], [-2.892, 3.339, 11.564], [-2.399, 0.844, 11.555], [-5.291, 4.184, 11.555], [-6.737, 0.01, 11.555], [-0.493, 2.495, 11.555], [-3.385, 5.834, 11.555], [-4.831, 1.66, 11.555], [-2.892, -2.504, 9.299], [-5.784, 0.835, 9.299], [-1.446, 1.67, 9.299], [-0.953, -0.825, 9.269], [-3.845, 2.514, 9.269], [-5.291, -1.66, 9.269], [-4.831, -4.184, 9.269], [-1.939, 4.164, 9.269], [-3.385, -0.01, 9.269], [-2.892, 3.339, 7.091], [-4.338, -0.835, 7.091], [0.0, 0.0, 7.091], [-6.737, 0.01, 7.0], [-2.399, 0.844, 7.0], [-5.291, 4.184, 7.0], [-4.831, 1.66, 7.0], [-0.493, 2.495, 7.0], [-1.939, -1.679, 7.0]]}, "structure_after_dft": {"cell_A": [[-1.446, 7.513, 0.0], [-5.784, -5.009, 0.0], [0.0, 0.0, 33.264]], "symbols": ["W", "N", "Si", "N", "N", "Si", "N", "W", "N", "Si", "N", "N", "Si", "N", "W", "N", "Si", "N", "N", "Si", "N", "W", "N", "Si", "N", "N", "Si", "N", "W", "N", "Si", "N", "N", "Si", "N", "W", "N", "Si", "N", "N", "Si", "N", "W", "N", "Si", "N", "N", "Si", "N", "Mo", "Mo", "Mo", "Si", "Si", "Si", "Si", "Si", "Si", "Mo", "Mo", "Mo", "Si", "Si", "Si", "Si", "Si", "Si", "Mo", "Mo", "Mo", "Si", "Si", "Si", "Si", "Si", "Si", "Mo", "Mo", "Mo", "Si", "Si", "Si", "Si", "Si", "Si", "Mo", "Mo", "Mo", "Si", "Si", "Si", "Si", "Si", "Si"], "positions_A": [[-9.489, -1.609, 22.88], [-9.487, 0.06, 24.13], [-9.488, 0.061, 25.865], [-8.042, -0.774, 26.358], [-9.486, 0.059, 21.627], [-9.489, 0.06, 19.892], [-8.043, -0.777, 19.392], [-10.933, 0.896, 22.88], [-10.934, 2.565, 24.13], [-10.934, 2.565, 25.865], [-9.488, 1.73, 26.358], [-10.935, 2.565, 21.628], [-10.932, 2.566, 19.894], [-9.487, 1.731, 19.41], [-8.042, 0.895, 22.878], [-8.042, 2.565, 24.131], [-8.042, 2.565, 25.865], [-6.596, 1.73, 26.358], [-8.042, 2.565, 21.632], [-8.043, 2.567, 19.9], [-6.6, 1.735, 19.398], [-9.488, 3.4, 22.88], [-9.488, 5.07, 24.13], [-9.488, 5.07, 25.865], [-8.042, 4.235, 26.358], [-9.489, 5.071, 21.629], [-9.487, 5.068, 19.896], [-8.04, 4.236, 19.417], [-5.151, 0.895, 22.878], [-5.151, 2.564, 24.131], [-5.15, 2.565, 25.865], [-3.704, 1.73, 26.359], [-5.152, 2.564, 21.63], [-5.151, 2.566, 19.896], [-3.705, 1.732, 19.407], [-6.596, 3.4, 22.881], [-6.596, 5.07, 24.131], [-6.596, 5.07, 25.865], [-5.15, 4.235, 26.358], [-6.595, 5.072, 21.631], [-6.595, 5.069, 19.898], [-5.151, 4.233, 19.412], [-8.042, 5.905, 22.879], [-8.042, 7.574, 24.129], [-8.042, 7.574, 25.864], [-6.596, 6.739, 26.358], [-8.042, 7.573, 21.621], [-8.042, 7.574, 19.884], [-6.591, 6.738, 19.391], [0.006, -0.005, 15.881], [-2.889, 3.344, 15.874], [-4.346, -0.834, 15.883], [-5.284, 4.186, 15.943], [-6.738, 0.012, 15.92], [-2.393, 0.85, 15.946], [-3.396, 5.837, 15.94], [-4.828, 1.656, 15.933], [-0.497, 2.486, 15.936], [-5.784, 0.835, 13.664], [-1.446, 1.67, 13.664], [-2.892, -2.504, 13.664], [-3.845, 2.514, 13.69], [-5.291, -1.66, 13.69], [-0.953, -0.825, 13.69], [-1.939, 4.164, 13.69], [-3.385, -0.01, 13.69], [-4.831, -4.184, 13.69], [-4.338, -0.835, 11.404], [0.0, 0.0, 11.404], [-2.892, 3.339, 11.404], [-2.399, 0.844, 11.398], [-5.291, 4.184, 11.398], [-6.737, 0.01, 11.398], [-0.493, 2.495, 11.398], [-3.385, 5.834, 11.398], [-4.831, 1.66, 11.398], [-2.892, -2.504, 9.141], [-5.784, 0.835, 9.141], [-1.446, 1.67, 9.141], [-0.953, -0.825, 9.108], [-3.845, 2.514, 9.108], [-5.291, -1.66, 9.108], [-4.831, -4.184, 9.108], [-1.939, 4.164, 9.108], [-3.385, -0.01, 9.108], [-2.892, 3.339, 6.928], [-4.338, -0.835, 6.928], [0.0, 0.0, 6.928], [-6.737, 0.01, 6.855], [-2.399, 0.844, 6.855], [-5.291, 4.184, 6.855], [-4.831, 1.66, 6.855], [-0.493, 2.495, 6.855], [-1.939, -1.679, 6.855]]}}], "run_times": ["starting structure from the learned potential PET-MAD, 2 runs (85 to 94 atoms): 49 to 62 s each on 16 vCPUs (AMD EPYC).", "r²SCAN+rVV10 relaxation in our DFT code, 2 runs (85 to 94 atoms): 472 to 550 s each on 16 vCPUs (AMD EPYC).", "r²SCAN+rVV10 single point in our DFT code, 2 runs (85 to 94 atoms): 129 to 147 s each on 60 vCPUs (AMD EPYC, Intel Xeon).", "r²SCAN+rVV10 single points on the whole and its two parts in our DFT code, 2 runs (85 to 94 atoms): 174 to 217 s each on 16 vCPUs (AMD EPYC)."]}